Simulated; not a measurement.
{"material": "amorphous As₁₅Se₅₁Te₃₄", "nominal_atomic_percent": {"As": 15.0, "Se": 51.0, "Te": 34.0}, "how_its_cells_were_made": "A learned potential (a NEP) cooled 6 melts of about 100 atoms (starting temperature 1200 K) at 0.7 K/ps, under 0.3 GPa, and another, PET-MAD, annealed them. VASP, in r²SCAN+rVV10 without spin, then relaxed each glass's atoms and volume at 0 K. The melts were cooled under a load, which was chosen to bring six trial glasses near their measured densities. So fast a quench leaves more disorder than a real glass has, and the composition may really crystallise or unmix.", "cell": "Number 3 of 6. One cell's values scatter about the glass's.", "atoms_in_the_cell": {"As": 14, "Se": 49, "Te": 33}, "structure": {"method": "A learned potential's quench, last relaxed in r²SCAN+rVV10 by our DFT code.", "cubic_cell_side_angstrom": 14.498, "positions_angstrom": {"As": [[7.81, 13.79, 13.38], [11.01, 3.95, 12.19], [1.29, 12.82, 2.38], [9.8, 7.2, 12.26], [1.07, 3.19, 5.05], [7.5, 12.16, 2.32], [1.5, 10.25, 5.6], [9.44, 9.02, 6.26], [2.63, 13.01, 9.9], [13.35, 6.44, 11.21], [14.45, 6.8, 0.5], [0.09, 1.09, 4.17], [7.28, 0.9, 5.26], [13.39, 7.96, 3.82]], "Se": [[2.78, 12.47, 12.3], [11.47, 7.98, 7.01], [2.66, 3.69, 3.32], [1.55, 8.58, 14.45], [0.65, 14.21, 6.11], [9.48, 0.85, 14.22], [11.38, 7.56, 10.47], [0.56, 11.85, 9.48], [13.92, 3.2, 10.12], [12.29, 11.61, 11.61], [0.64, 8.05, 10.91], [9.13, 13.6, 3.26], [5.77, 13.91, 10.01], [0.02, 12.93, 0.29], [7.55, 13.6, 8.45], [8.71, 11.95, 0.18], [3.47, 5.54, 4.56], [8.16, 9.33, 8.28], [5.89, 7.26, 3.14], [10.51, 2.12, 3.78], [6.45, 2.64, 6.72], [10.01, 11.42, 6.35], [13.73, 13.34, 10.94], [12.04, 11.38, 5.21], [2.01, 0.58, 2.75], [4.47, 7.45, 9.97], [11.01, 5.81, 13.81], [0.75, 6.81, 2.77], [13.6, 4.49, 4.42], [6.64, 7.01, 12.78], [3.99, 11.39, 8.71], [0.3, 9.54, 12.68], [4.46, 7.47, 13.7], [6.47, 13.4, 6.39], [4.43, 9.76, 13.07], [3.43, 9.39, 4.47], [3.38, 11.96, 1.53], [5.41, 0.71, 3.76], [1.49, 2.86, 0.07], [8.39, 10.22, 3.49], [5.36, 2.41, 0.36], [10.26, 0.65, 6.76], [8.81, 12.73, 11.43], [5.62, 4.59, 1.27], [0.3, 8.18, 5.84], [5.21, 3.84, 11.58], [12.44, 2.48, 13.39], [14.26, 1.61, 8.42], [9.98, 9.18, 13.54]], "Te": [[6.04, 9.23, 6.85], [9.22, 5.56, 5.63], [12.12, 14.44, 8.45], [3.39, 5.27, 10.49], [6.53, 11.56, 11.31], [7.75, 5.43, 0.21], [10.56, 1.25, 10.55], [3.15, 1.75, 8.89], [8.13, 7.96, 2.19], [7.06, 1.03, 1.74], [7.36, 4.58, 10.08], [14.12, 5.49, 8.91], [8.53, 2.25, 8.49], [12.92, 9.9, 7.94], [13.04, 3.58, 1.18], [12.54, 13.92, 1.52], [3.25, 4.31, 7.71], [2.23, 9.66, 8.12], [10.96, 11.26, 9.42], [10.52, 4.13, 2.27], [9.8, 4.85, 8.2], [1.93, 5.35, 14.06], [13.72, 10.01, 2.25], [6.19, 5.28, 4.9], [4.28, 11.73, 3.89], [5.39, 6.62, 7.47], [12.13, 2.77, 5.73], [7.26, 9.68, 13.53], [1.79, 1.89, 12.18], [3.11, 0.24, 6.62], [8.62, 2.6, 12.44], [11.32, 11.62, 2.63], [3.91, 0.2, 12.76]]}}, "density": {"method": "The volume that VASP's r²SCAN+rVV10 gave after the learned potential's quench.", "known_error": "It was about 4% under the measured density in 32 chalcogenide glasses and films.", "g_per_cm3": 4.97}, "thermal_conductivity": {"method": "Calculated by the harmonic theory of Allen and Feldman, in r²SCAN+rVV10 without spin, by our plane-wave PAW DFT code. That relaxed the cell's atoms again at its volume, to 0.003 eV/Å, and found its force constants by perturbation theory, at 300 eV and Γ. They were interpolated to 4×4×4 wavevectors, with the long-ranged forces of the Born charges. A mode's diffusivity sums its couplings to the others by the heat flux, and we gave that sum's delta function a Gaussian's standard deviation of 0.33 meV, which is four spacings of the lower half of the modes. The modes have Bose–Einstein statistics, and the structure is frozen at every temperature. Anharmonicity, the long free paths of sound waves, any electrons' heat and a film's interfaces are left out.", "known_error": "It usually reads low, and it failed its check on changes. For about 35 chalcogenide glasses and films at room temperature, it gave a median of about 0.75 of the measured value, and 0.6 to 1.15 for eight in ten. Most bulk selenides read about 0.7, as did Ge₂Sb₂Te₅, the best-measured film, while one laboratory's films and two Te-rich glasses mostly read high. It followed the changes among bulk Ge–Ga–Se glasses, but among like tellurides it did worse than assuming none. Other temperatures are unchecked, and many such glasses soften or crystallise below 600 K.", "at_300_k_w_per_m_k": 0.145, "along_x_y_and_z_at_300_k_w_per_m_k": [0.137, 0.153, 0.146], "by_temperature_w_per_m_k": {"100 K": 0.136, "150 K": 0.142, "200 K": 0.144, "250 K": 0.145, "300 K": 0.145, "400 K": 0.146, "500 K": 0.146, "600 K": 0.146}}, "dielectric_response": {"method": "Perturbation theory in r²SCAN+rVV10 by our DFT code, on one shifted k-point, with the ions' part from the harmonic modes at Γ. One soft mode can dominate that part in a cell.", "known_error": "These weren't checked against measurements, and defect levels in a quenched cell's gap can inflate them. In 99 chalcogenide cells the electronic constant was a median 6% above that of a method in VASP, and the static one 9%. In this cell, the program warned that the k-points may be too few for this response.", "electronic_dielectric_constant": 12.2, "static_dielectric_constant": 23.3, "mean_born_charges_e": {"As": 1.78, "Se": -1.07, "Te": 0.84}}, "run_times": ["r²SCAN+rVV10 relaxation, perturbation theory with a field and Allen–Feldman sums in our DFT code (96 atoms): 1,255 s on 16 vCPUs (AMD EPYC)."]}